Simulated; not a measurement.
{"formula": "Ca2IrO4", "space_group": "Cmmm", "property": "phonon spectrum", "method": {"name": "harmonic phonons by finite displacements in r²SCAN", "program": "Our DFT code for the forces and phonopy 4.13 for the dynamical matrices, with our own scripts for the force constants, their interpolation and the sums", "known_error": "In our tests of r²SCAN, 11 of 136 crystals with a measured structure had an imaginary mode, and in 7 crystals whose lowest mode was at 20i to 73i cm⁻¹, VASP's lay within 9 cm⁻¹ of it. Those tests had phonopy's usual interpolation, and not this one, which hasn't been tested against measurement. It's least sure for the softest sound waves, which it can make too stiff or too soft, above all in layers, chains or molecules."}, "notes": ["The force constants are from frozen waves at 12 distinct wavevectors, on a superlattice that is at least 11 Å across.", "Its magnetic state has less symmetry than its space group, as has any distortion that comes with it, which can split modes, and where it makes two kinds of one named point, the softer is listed.", "The electrons are smeared by 0.15 eV, which weakens any anomaly that comes from the Fermi surface.", "The zone's boundary is listed only where a wave doubles the cell.", "The k-points can move a metal's low modes far: in our tests a denser mesh raised one by half in one metal, and made a large imaginary one real in another.", "The spectrum is that of this magnetic state, and weak moments that the real metal lacks could hide an instability.", "A negative frequency is an imaginary one.", "Wavevectors q are in the reciprocal axes of the conventional cell. After ≡ comes the shortest equivalent one.", "The values leave out spin–orbit coupling.", "The remaining notes are on the crystal's structure and ground state.", "Without a U, r²SCAN can turn an insulating oxide or halide with moments into a metal.", "The magnetic orders were compared without spin–orbit coupling, which is strong on Ir, and can change which is lowest.", "r²SCAN can give a metal moments that are too large, or that the real one lacks, and can choose the wrong order."], "caution": "Some of these results are doubtful; see the notes after them.", "structure": {"cell": {"a": 6.773, "b": 9.112, "c": 3.244}, "sites": [["Ca", "4e", 0.25, 0.25, 0], ["Ir", "2c", 0.5, 0, 0.5], ["O", "4g", 0.3169, 0, 0], ["O", "4j", 0, 0.2758, 0.5]], "relaxed_in": "r²SCAN", "starting_structure": "a calculated one from the Open Quantum Materials Database"}, "values": {"has_imaginary_modes": true, "most_imaginary_frequency_cm-1": -601, "most_imaginary_at": "q = (1, 0, 0) ≡ (0, 1, 0)", "highest_frequency_cm-1": 575, "optical_frequencies_at_gamma_cm-1": [-410, 107, 148, 175, 207, 255, 310, 356, 370, 381, 385, 479, 481, 486, 487, 489, 497, 575], "frequencies_at_zone_boundary_cm-1": {"q = (1, 0, 0) ≡ (0, 1, 0)": [-601, 22, 84, 90, 105, 129, 177, 185, 258, 307, 339, 356, 387, 437, 457, 474, 475, 479, 512, 533, 552], "q = (1/2, 1/2, 0)": [-549, 56, 66, 109, 146, 161, 177, 188, 247, 268, 356, 360, 384, 414, 440, 477, 479, 486, 509, 539, 571], "q = (1, 0, 1/2)": [103, 134, 149, 188, 202, 233, 268, 302, 311, 352, 380, 400, 407, 412, 420, 446, 469, 481, 506, 516, 529], "q = (0, 0, 1/2)": [136, 139, 143, 158, 242, 255, 257, 258, 260, 368, 372, 390, 407, 418, 446, 454, 456, 485, 493, 527, 541], "q = (1/2, 1/2, 1/2)": [137, 156, 159, 159, 218, 244, 260, 280, 285, 360, 376, 395, 410, 417, 442, 442, 470, 483, 491, 519, 529]}, "dispersion_cm-1": {"(ζ, 0, 0)": {"ζ = 0": [-410, 0, 0, 0, 107, 148, 175, 207, 255, 310, 356, 370, 381, 385, 479, 481, 486, 487, 489, 497, 575], "ζ = 1/4*": [-431, 28, 35, 54, 140, 158, 166, 196, 258, 293, 355, 367, 383, 397, 456, 475, 481, 485, 507, 520, 570], "ζ = 1/2*": [-493, 58, 70, 79, 143, 161, 167, 204, 251, 270, 356, 358, 385, 417, 442, 475, 477, 482, 521, 541, 558], "ζ = 3/4*": [-564, 77, 83, 88, 117, 118, 173, 207, 246, 293, 347, 356, 386, 438, 440, 474, 477, 478, 527, 537, 549], "ζ = 1": [-601, 22, 84, 90, 105, 129, 177, 185, 258, 307, 339, 356, 387, 437, 457, 474, 475, 479, 512, 533, 552]}, "(0, ζ, 0)": {"ζ = 0": [-410, 0, 0, 0, 107, 148, 175, 207, 255, 310, 356, 370, 381, 385, 479, 481, 486, 487, 489, 497, 575], "ζ = 1/4*": [-438, 24, 26, 55, 102, 145, 175, 214, 246, 309, 356, 360, 382, 398, 475, 480, 480, 485, 500, 501, 573], "ζ = 1/2*": [-506, 46, 47, 88, 98, 136, 176, 223, 232, 308, 350, 357, 384, 416, 467, 476, 480, 482, 509, 510, 568], "ζ = 3/4*": [-573, 44, 68, 83, 119, 122, 176, 197, 250, 307, 342, 357, 386, 430, 461, 474, 478, 480, 512, 524, 559], "ζ = 1": [-601, 22, 84, 90, 105, 129, 177, 185, 258, 307, 339, 356, 387, 437, 457, 474, 475, 479, 512, 533, 552]}, "(0, 0, ζ)": {"ζ = 0": [-410, 0, 0, 0, 107, 148, 175, 207, 255, 310, 356, 370, 381, 385, 479, 481, 486, 487, 489, 497, 575], "ζ = 1/8*": [-164, 33, 68, 95, 139, 180, 194, 202, 253, 303, 360, 373, 386, 394, 467, 474, 476, 483, 484, 517, 574], "ζ = 1/4": [70, 86, 131, 177, 188, 230, 235, 246, 287, 368, 376, 388, 404, 447, 460, 465, 466, 473, 479, 538, 568], "ζ = 3/8*": [107, 133, 145, 167, 235, 244, 252, 261, 269, 369, 373, 389, 407, 420, 453, 462, 479, 486, 495, 536, 551], "ζ = 1/2": [136, 139, 143, 158, 242, 255, 257, 258, 260, 368, 372, 390, 407, 418, 446, 454, 456, 485, 493, 527, 541]}}, "density_of_states": {"bin_width_cm-1": 40, "percent_of_modes": [0, 3, 6, 8, 7, 8, 8, 3, 3, 10, 9, 15, 10, 8, 1], "percent_imaginary": 1.7}, "mean_frequency_cm-1": null, "zero_point_energy_meV_per_atom": null, "vibrational_entropy_J_per_K_mol_atoms": null, "isochoric_heat_capacity_J_per_K_mol_atoms": null}, "ground_state": {"method": "r²SCAN", "program": "our DFT code", "energy_above_hull_meV_per_atom": 37, "magnetic_order": "antiferromagnetic", "kind_of_order_is_decided_in_this_method": false}, "notes_on_the_results": {"notes": ["For the interpolation, each force constant is shared among its pair's periodic images, with weights that fall as the seventh power of their distance, and the shares are then adjusted to meet Born and Huang's conditions of rotational invariance and zero stress. That leaves the modes at the superlattice's own wavevectors as they were calculated.", "The imaginary modes weren't calculated again with more k-points, although too few can make one where the bands are steep.", "There are imaginary modes at 4 of the 12 wavevectors that were calculated. The lowest calculated mode is 601i cm⁻¹ at the zone-boundary point q = (1, 0, 0) ≡ (0, 1, 0). It has 100% of its kinetic energy on O, and moves the atoms mostly along c. O moves furthest. So in r²SCAN the crystal would distort at 0 K, but that functional can invent such a mode in a magnetic metal. In our test it gave a stable ferromagnet (hcp Co) a mode of about 250i cm⁻¹ in two codes, where PBEsol has a real one at 266 cm⁻¹.", "The sums over the modes don't count as values, since they need every mode to be real. With every imaginary mode, which is 1.7% of all, taken as a real one of the same size, the sums over the zone give a mean frequency of 336 cm⁻¹, a zero-point energy of 62.4 meV per atom, and at 298 K an entropy of 19.2 and a heat capacity of 19.7 J/(K·mol of atoms).", "It's calculated as a metal, without LO–TO splitting, so if the real crystal has a gap, the top of each band of modes may be too low.", "The forces are those of its calculated antiferromagnetic order at 0 K.", "The dispersion's lines are in the reciprocal axes of the conventional cell, and run from Γ up to the wave that doubles the primitive cell. A point with * is interpolated, which is least sure for the lowest branches, and can make a real mode imaginary, or an imaginary one real. The moments make some equivalent directions unlike. Each line is only one of those, and its indices don't say which.", "The remaining notes are on the crystal's structure and ground state.", "The magnetic order is undecided, since the lowest states are too close to rank with confidence."]}, "run_times": {"this_property": ["Our DFT code, r²SCAN single point, 96 runs (spin-polarised): from 20 s (14 atoms, 480 k-points) to 8.4 min (56 atoms, 120 k-points) on 16 vCPUs, summing to 3.3 h.", "phonopy, phonon spectrum and thermal properties from given force constants (7 atoms): 1 s on 4 vCPUs (AMD EPYC).", "phonopy, phonon spectrum and thermal properties from given force constants (7 atoms): 2 s on 1 vCPU (Intel Xeon).", "phonopy, phonon density of states from given force constants (7 atoms): 1 s on 1 vCPU (Intel Xeon).", "phonopy, phonon dispersion from given force constants (7 atoms): 1 s on 1 vCPU (Intel Xeon).", "Together these used 53 vCPU-hours."]}}